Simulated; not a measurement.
{"formula": "LuCuS2", "space_group": "P3m1", "property": "orbital make-up of the electronic states", "method": {"name": "r²SCAN, with Löwdin's projections of the states", "program": "our DFT code", "known_error": "In our tests on 61 crystals, our DFT code and VASP agreed within 0.05 eV on a centre and 1 point on a share nine times in ten, but another choice of orbitals often changes a share by 10 to 60% of itself, and typically moves a centre by 0.1 eV, or by 0.3 for an early metal's d and 0.7 for a metal's p."}, "notes": ["Our DFT code projects the states on free atoms' orbitals, made orthogonal by Löwdin's method, and our own script averages over energy, so counts and shares are approximate.", "A shell's centre is the mean energy of the middle 80% of its filled states, over all its element's atoms, and its marks are the means around their 10% and 90% points. Its count includes its share of the bonds, so a formally empty shell has one too.", "Energies are from the valence-band top, and states are counted down to −12 eV, or −17 for Lu 5d and S 3p. A shell may have gaps between its marks, so its centre is a mean and needn't be a level. Weight in a distant band can pull a mark far out, and the centre too.", "The shares of the highest filled and the lowest empty state are means over any states that are degenerate with them. Those within 0.3 eV can differ, since a flatter band nearby can outweigh that state.", "The rest of the states lies in shells that aren't named, such as most elements' outer s, or in no orbital, as between the atoms. Most metals' empty p shells aren't projected on, so their neighbours' counts and shares take in part of that weight.", "The d shell of Lu is wide enough to take in part of the neighbours' states, so its weight in the filled states can be too high.", "r²SCAN puts Lu's filled 4f levels too high, so their centre is too shallow.", "These states are calculated without spin–orbit coupling, which would split Lu 4f.", "The remaining notes are on the crystal's structure and ground state.", "r²SCAN puts Cu's and Ag's filled d levels too high, so such a compound's gap is typically 0.6 to 1.1 eV too narrow, and can close."], "values": {"filled_shells": {"Lu 5d": {"electrons_per_atom": 2.0, "centre_eV": null, "lower_mark_eV": null, "upper_mark_eV": -1.4}, "Lu 4f": {"electrons_per_atom": 14.0, "centre_eV": -4.81, "lower_mark_eV": -4.9, "upper_mark_eV": -4.7}, "Cu 3d": {"electrons_per_atom": 9.7, "centre_eV": -2.05, "lower_mark_eV": -4.0, "upper_mark_eV": -0.9}, "S 3p": {"electrons_per_atom": 4.8, "centre_eV": -3.66, "lower_mark_eV": -5.6, "upper_mark_eV": -1.2}}, "shares_within_0.3_eV_of_the_valence_band_top_percent": {"S 3p": 49, "Cu 3d": 45, "Lu 5d": 3, "Lu 4f": 1, "the rest": 2}, "shares_within_0.3_eV_of_the_conduction_band_bottom_percent": {"Lu 5d": 65, "S 3p": 12, "Cu 3d": 7, "the rest": 16}, "shares_of_the_highest_filled_state_percent": {"S 3p": 54, "Cu 3d": 44, "Lu 4f": 1, "the rest": 1}, "shares_of_the_lowest_empty_state_percent": {"Lu 5d": 73, "S 3p": 10, "Cu 3d": 5, "the rest": 12}}, "structure": {"cell": {"a": 3.839, "c": 6.069}, "sites": [["Lu", "1a", 0, 0, 0], ["Cu", "1b", "1/3", "2/3", 0.3935], ["S", "1b", "1/3", "2/3", 0.7696], ["S", "1c", "2/3", "1/3", 0.267]], "relaxed_in": "r²SCAN", "starting_structure": "a calculated one from the Materials Project"}, "ground_state": {"method": "r²SCAN", "program": "our DFT code", "energy_above_hull_meV_per_atom": 0, "magnetic_order": "none"}, "notes_on_the_results": {"notes": ["Part of Lu 5d lies far down, among the s bands, which pull its lower mark down to −13.2 eV, and can pull its centre too, which comes out at −4.74 eV, so neither is given as a value."]}, "run_times": {"this_property": ["Our DFT code, r²SCAN single point with density of states (4 atoms, 256 k-points, 2,601-point k-mesh for the density of states): 22 s on 4 vCPUs (Intel Xeon)."]}}